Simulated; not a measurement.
{"formula": "Zn3Ta2O8", "space_group": "C2/c", "property": "electronic permittivity and Born charges", "method": {"name": "HSE06 perturbation theory, with the ions held, on the structure from r²SCAN", "program": "dft", "known_error": "In our tests of HSE06 on 19 crystals without moments, the electronic permittivity was typically 2% from the measured one, and at worst 35% too low."}, "notes": ["The indices and the reflectance, at normal incidence, hold well below the gap and above the vibrations, and the polarisability is by Clausius and Mossotti's relation. A single permittivity is a mean over directions, and the single index and the reflectance follow from the mean electronic permittivity. The principal indices are listed lowest first, and the birefringence is their spread.", "Tensors have x along a and y in the plane of a and b, and a Born tensor is that of the atom at its site's listed position, with a row for each direction of the field. An element's sites are numbered in the structure's order.", "The structure's stability wasn't tested in HSE06.", "The values leave out spin–orbit coupling.", "The remaining notes are on the crystal's structure and ground state.", "In a wide-gap oxide of Ti, V, Nb, Ta, Mo or W, the gap in r²SCAN is typically 0 to 15% below the measured edge of absorption, by our tests."], "values": {"electronic_permittivity": 3.87, "refractive_index": 1.97, "principal_refractive_indices": [1.929, 1.975, 1.995], "birefringence": 0.066, "reflectance_below_the_gap": 0.106, "electronic_polarisability_Å3_per_formula_unit": 18.6, "electronic_permittivity_tensor": [[3.9, 0, -0.12], [0, 3.9, 0], [-0.12, 0, 3.8]], "born_charges_e": [{"site": "Zn1", "mean": 2.4, "tensor": [[2.47, 0, 0.26], [0, 2.28, 0], [-0.09, 0, 2.45]]}, {"site": "Zn2", "mean": 2.35, "tensor": [[2.45, 0.14, 0], [0.1, 2.5, 0.15], [0.25, -0.17, 2.11]]}, {"site": "Ta", "mean": 5.83, "tensor": [[5.83, 0.07, -0.67], [0.19, 5.83, 0.2], [-0.78, 0.19, 5.81]]}, {"site": "O1", "mean": -2.37, "tensor": [[-1.29, 0.3, 0.23], [0.39, -2.78, 0.42], [0.21, 0.31, -3.04]]}, {"site": "O2", "mean": -2.33, "tensor": [[-1.71, 0, 0.04], [0.15, -3.94, 0.86], [-0.06, 0.66, -1.34]]}, {"site": "O3", "mean": -2.4, "tensor": [[-2.69, 0.15, 0.45], [0.08, -1.23, 0.28], [0.54, 0.32, -3.27]]}, {"site": "O4", "mean": -2.29, "tensor": [[-3.83, 0.11, -0.18], [-0.13, -1.54, -0.32], [-0.11, -0.45, -1.49]]}]}, "structure": {"cell": {"a": 8.865, "b": 8.411, "c": 9.504, "beta": 116.09}, "sites": [["Zn", "4e", 0, 0.2378, 0.25], ["Zn", "8f", 0.1579, 0.4778, 0.9954], ["Ta", "8f", 0.0813, 0.1424, 0.6272], ["O", "8f", 0.0401, 0.1014, 0.1045], ["O", "8f", 0.0547, 0.3639, 0.5905], ["O", "8f", 0.15, 0.1345, 0.8552], ["O", "8f", 0.1968, 0.3767, 0.3548]], "relaxed_in": "r²SCAN", "starting_structure": "a calculated one from the Materials Project"}, "ground_state": {"method": "r²SCAN", "program": "dft", "energy_above_hull_meV_per_atom": 0, "magnetic_order": "none"}, "notes_on_the_results": {"notes": ["The field's k-mesh was a little too coarse. So the response is corrected by two thirds of the change that r²SCAN shows from that mesh to a converged one, since HSE06's electronic permittivity changed by about that share in our tests. Uncorrected, its mean is 3.83."]}, "run_times": {"this_property": ["HSE06 single point (26 atoms, 9 k-points): 41 s on 16 vCPUs (Intel Xeon).", "HSE06 DFPT permittivity and Born charges with their ground state (26 atoms, 9 k-points): 5.3 min on 16 vCPUs (AMD EPYC).", "r²SCAN DFPT permittivity and Born charges with their ground state, 2 runs (26 atoms): 29 s (9 k-points) and 6.2 min (32 k-points, 128-point k-mesh for the field's response in a reduced basis) on 16 vCPUs (AMD EPYC).", "Together these used 3.4 vCPU-hours."]}}